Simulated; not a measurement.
{"formula": "LiZr2Cd5", "space_group": "I4/mmm", "property": "orbital make-up of the electronic states", "method": {"name": "r²SCAN, with Löwdin's projections of the states", "program": "our DFT code", "known_error": "In our tests on 61 crystals, our DFT code and VASP agreed within 0.05 eV on a centre and 1 point on a share nine times in ten, but another choice of orbitals often changes a share by 10 to 60% of itself, and typically moves a centre by 0.1 eV, or by 0.3 for an early metal's d and 0.7 for a metal's p."}, "notes": ["Our DFT code projects the states on free atoms' orbitals, made orthogonal by Löwdin's method, and our own script averages over energy, so counts and shares are approximate.", "A shell's centre is the mean energy of the middle 80% of its filled states, over all its element's atoms, and its marks are the means around their 10% and 90% points. Its count includes its share of the bonds, so a formally empty shell has one too.", "In our tests against measurement (in arXiv:1505.05245 and arXiv:2007.11150), r²SCAN put the d states of Zn and Cd 1.6 to 3.2 eV too high.", "Energies are from the Fermi level, and states are counted down to −17 eV. A shell may have gaps between its marks, so its centre is a mean and needn't be a level. Weight in a distant band can pull a mark far out, and the centre too.", "Densities of states are of both spins, and are converged to about 5%, except beside narrow peaks and in dips. Those at the Fermi level are averaged over about 0.1 eV, so beside a steep edge they take in its tail.", "The rest of the states lies in shells that aren't named, such as most elements' outer s, or in no orbital, as between the atoms. Most metals' empty p shells aren't projected on, so their neighbours' counts and shares take in part of that weight."], "caution": "The crystal's structure or ground state is in some doubt; see the notes after the results.", "values": {"filled_shells": {"Zr 4d": {"electrons_per_atom": 3.5, "centre_eV": -1.41, "lower_mark_eV": -4.1, "upper_mark_eV": -0.2}, "Cd 4d": {"electrons_per_atom": 10.0, "centre_eV": -9.1, "lower_mark_eV": -9.7, "upper_mark_eV": -8.6}}, "states_at_the_fermi_level_per_eV_per_atom": 0.52, "mean_states_per_eV_per_atom_in_ranges_from_the_fermi_level": {"−1.5 to 0 eV": 0.62, "−0.3 to 0 eV": 0.55, "0 to 0.3 eV": 0.48, "0 to 1.5 eV": 0.39}, "shares_at_the_fermi_level_percent": {"Zr 4d": 64, "Cd 4d": 1, "the rest": 35}, "states_at_the_fermi_level_per_eV_per_atom_of_its_element": {"Zr 4d": 1.31, "Cd 4d": 0.011}}, "structure": {"cell": {"a": 4.435, "c": 16.609}, "sites": [["Li", "2a", 0, 0, 0], ["Zr", "4e", 0, 0, 0.2518], ["Cd", "2b", 0, 0, 0.5], ["Cd", "8g", 0, 0.5, 0.1186]], "relaxed_in": "r²SCAN", "starting_structure": "a calculated one from the Alexandria database"}, "ground_state": {"method": "r²SCAN", "program": "our DFT code", "energy_above_hull_meV_per_atom": 0, "magnetic_order": "antiferromagnetic", "kind_of_order_is_decided_in_this_method": false}, "notes_on_the_results": {"notes": ["Within 1.5 eV of the Fermi level the density of states, per eV and atom and averaged over about 0.1 eV, is highest (0.80) at −1.05 eV. It stays above half of that from −1.63 to +0.47 eV, which reaches beyond those 1.5 eV. Within 1.5 eV of the Fermi level it is lowest (0.31) at the upper end of that range.", "The remaining notes are on the crystal's structure and ground state.", "The magnetic order is undecided, since the lowest states are too close to rank with confidence. DFT often gives a metal weak moments that the real one lacks, so this one's may not be real.", "In its magnetic order, a distortion shifts atoms by up to 0.01 Å, which is averaged out in the structure that is given."]}, "run_times": {"this_property": ["Our DFT code, r²SCAN single point with density of states (16 atoms, 256 k-points, 1,800-point k-mesh for the density of states, spin-polarised): 4.2 min on 16 vCPUs (Intel Xeon)."]}}